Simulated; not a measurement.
{"formula": "BaSrPt2Sn4", "space_group": "Amm2", "property": "Bader charges", "method": {"name": "r²SCAN, with Bader's analysis of the density", "program": "our DFT code", "known_error": "In our tests on over 100 crystals, our DFT code's and VASP's mean charges of an element differed by 0.01 e in the median, and by about 0.3 e at most, in perchlorates, where our DFT code's match a calculation with all the electrons."}, "notes": ["Sites are numbered by element in the order of the structure's list, and are given only where an element's atoms differ by 0.05 e or more.", "A Bader charge is not an oxidation state: in a salt it's usually smaller, and in an alloy it also counts how the atoms share the space.", "Our own script averages the atoms' charges, and gives any maximum of the density on a bond between two like atoms of a non-metal or metalloid to those atoms.", "Electrons between the atoms, as in an electride, count as an atom's unless the density has a maximum there.", "The values leave out spin–orbit coupling."], "structure": {"cell": {"a": 7.692, "b": 4.417, "c": 12.481}, "sites": [["Ba", "2a", 0, 0, 0], ["Sr", "2b", 0.5, 0, 0.1162], ["Pt", "2a", 0, 0, 0.2706], ["Pt", "2b", 0.5, 0, 0.8447], ["Sn", "4c", 0.2024, 0, 0.7164], ["Sn", "4c", 0.3013, 0, 0.3964]], "relaxed_in": "r²SCAN", "starting_structure": "a calculated one from the Open Quantum Materials Database"}, "values": {"mean_charges_e": {"Ba": 1.23, "Sr": 1.4, "Pt": -1.4, "Sn": 0.04}, "charges_of_unlike_sites_e": {"Pt1": -1.35, "Pt2": -1.45, "Sn1": 0.01, "Sn2": 0.08}, "mean_basin_volumes_Å3": {"Ba": 27.3, "Sr": 21.0, "Pt": 26.9, "Sn": 27.5}}, "ground_state": {"method": "r²SCAN", "program": "our DFT code", "energy_above_hull_meV_per_atom": 20, "magnetic_order": "none"}, "run_times": {"this_property": ["Our DFT code, r²SCAN single point with Bader charges (8 atoms, 432 k-points): 55 s on 4 vCPUs (AMD EPYC)."]}}